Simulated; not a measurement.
{"case": "Cl as an interstitial at the interface of NiGe(101) on Ge(111)", "method": "The results below are calculated by density functional theory, and not measured. Each follows the name of its functional. The learned potential PET-MAD relaxed 326 starting structures. From its lowest, the roomiest holes, forms found in other regions and displacements of the best, r²SCAN in our DFT code (PAW, 500 eV, Gaussian smearing of 0.1 eV) relaxed 36 to 0.02 eV/Å on a shifted 3×3 k-mesh, and gave the listed sites' values on 6×5. The slab has a dipole correction. Its two ends are held, at the distance that PET-MAD's relaxation or else the clean cell gave, unless r²SCAN's stress across it was over 0.3 GPa and so reset that. HSE06, also in our DFT code, ran on the whole cell at r²SCAN's structures. Its value is its difference from r²SCAN on 2×2, added to r²SCAN's. Taking that on 2×2 with another shift instead moves the energies and shifts that are given by up to 0.11 eV. For 2 of HSE06's sites our DFT code warned that a state with a gap or unpaired electrons might lie lower, which wasn't pursued. Band edges are the bulk crystal's in the same functional, placed in the cell by the potential at its atoms. For the lower density, only each region's lowest site, and any undistorted rival of a distorted one, were relaxed again by r²SCAN in a wider cell, with spin where they had it and values on 3×3. The meshes leave a change of under about 0.03 eV between the densities unresolved. A site has spin only where a moment is given. Nothing has spin–orbit coupling.", "check_against_measurements": "This method failed its check against measurements: r²SCAN missed 14 segregation and partition energies at silicides and germanides by 0.46 eV (root mean square), against 0.28 eV for guessing zero, though nearly all of those rest on one study each and about half weren't at equilibrium. Its shifts at the lowest site missed 22 measured changes in the effective barrier, mostly at unknown densities of dopant, by 0.26 eV, against 0.29 eV for guessing no change, and had the right sign for only 11 of the 15 that were 0.1 eV or more. No measurement tested the segregation energy from the semiconductor's interior, which site is lowest, the barriers themselves, or any value in HSE06 or at the lower density.", "numerical_checks": "In 24 cases at contacts, r²SCAN single points in VASP came within 0.08 eV of our DFT code's for one segregation energy each and any shift, and a finer k-mesh moved those by up to 0.04 eV. A longer search found no lower site for that energy but for a form of Se in Si that only a dense sheet can take. A slab thinner by a fifth moved four dopants' energies at one contact by up to 0.07 eV from the semiconductor's interior and 0.13 eV from the metal's.", "limits": "This is one ordered interface at 0 K, with one dopant atom in each cell. It has no steps, dislocations, vacancies, clusters or second phases, which can dominate a real sample, and nothing tests whether so much of the dopant would dissolve.", "interface": "Calculated figures here are r²SCAN's, unless another method is named. NiGe (MnP type, space group Pnma, with a = 5.31, b = 3.45 and c = 5.80 Å before straining) is laid with its (101) face on Ge(111), and its [1 0 −1] direction along the semiconductor's [1 0 −1]. The semiconductor has r²SCAN's own lattice, and the contact is strained to fit it, by +2.0% along that direction and +0.7% across it. That leaves it under a mean tension of 2.8 GPa, which a relaxed film lacks. That stress lowers a dopant's energy inside the contact by about 0.09 eV for each 5 Å³ that it adds, and does the opposite for one that shrinks the crystal. This orientation was picked because it fits a small cell, and needn't be the one in which a real film grows. The Ge ends in a plane of 4 Ge. The next plane has 4 Ge, and the one over it 4 Ni and 2 Ge. At the interface, 3 Ge lie off the contact's own sites, and are counted with it. The bonds from the semiconductor to the contact, up to 1.2 times the sum of the covalent radii, are 4 Ge–Ge of 2.43 to 2.53 Å. The slab has 30 Å of the semiconductor under 16 Å of the contact. The contact's far face is held on the strained crystal's sites, and is bare. Hydrogen closes every bond of the semiconductor's far face. The learned potential PET-MAD searched over where each crystal ends and how the two lie, with single atoms of Ni and Ge added or removed, and r²SCAN relaxed 10 of its lowest structures. The lowest of those was taken. Short anneals with that potential then found no lower arrangement of the same atoms, and in r²SCAN another is only 0.17 eV higher. The search may have missed a lower structure, and kept only abrupt ones, so any mixing or further reaction of the two crystals is left out. The structure wasn't compared with a measured one.", "definitions": "The segregation energy is that of the cell with Cl on the lowest site found at the interface, less that with it on the lowest found in one side's interior, both as an interstitial. It is negative where the dopant prefers the interface, which reaches from about 3.3 Å under the boundary to 3.7 Å over it. The boundary is the height at which Ge, below, meets NiGe. The energies in sites count from that lowest site at the interface. Every cell is neutral and has one dopant, so in an interior too the dopants form a sheet. Its carriers can pass to the other side, 1 to 2 nm away, so that reference isn't a bulk crystal's at a set Fermi level. The shift is the doped cell's barrier for electrons less the clean cell's, from the electrostatic potential at the deep atoms of each side, so that it includes any band bending in the first 1 to 2 nm. The barrier for holes changes by as much the other way. A barrier lies between the Fermi level and a band edge of bulk Ge, and is negative where the Fermi level is in that band. Cl was also tried in place of Ge or Ni, with DFT only where the potential put that near the lowest. Sites that replace different atoms are compared at the chemical potentials that the crystals Ge and NiGe set.", "warnings": ["HSE06 had a coarse k-mesh here, on which other contacts' shifts were up to about 0.1 eV off.", "Some of these results are doubtful; see the notes after them."], "dopant_density_in_1e14_per_cm2": 1.79, "segregation_energy_eV": {"from the interior of Ge": {"r2SCAN": -2.55, "HSE06": -2.53}, "from the interior of NiGe": {"r2SCAN": -3.88, "HSE06": -3.8}}, "electron_barrier_shift_eV": {"r2SCAN": 0.11, "HSE06": 0.15}, "lowest_site_at_the_interface": {"relaxed_in": "r2SCAN", "place": "the interface", "sort": "as an interstitial", "height_over_the_boundary_A": 0.8, "neighbours": "1 Ni at 2.27 Å and 1 Ge at 2.57 Å", "largest_move_of_another_atom_A": 1.2}, "partition_energy_eV": {"inside NiGe less inside Ge": {"r2SCAN": 1.33, "HSE06": 1.26}}, "barriers_eV": {"r2SCAN": {"clean": {"for electrons": 0.25, "for holes": 0.11}, "doped": {"for electrons": 0.36, "for holes": 0.0}}, "HSE06": {"clean": {"for electrons": 0.46, "for holes": 0.29}, "doped": {"for electrons": 0.61, "for holes": 0.14}}}, "at_a_lower_density_in_r2SCAN": {"dopant_density_in_1e14_per_cm2": 0.9, "segregation_energy_eV": {"from the interior of Ge": -2.9, "from the interior of NiGe": -4.06}, "electron_barrier_shift_eV": 0.08, "neighbours_at_the_interface": "1 Ni at 2.26 Å and 1 Ge at 2.54 Å"}, "over_all_sorts_of_site_in_r2SCAN": {"lowest_sort": {"at the interface": "in place of Ge", "inside Ge": "as an interstitial", "inside NiGe": "in place of Ge"}, "segregation_energy_eV": {"from the interior of Ge": -3.03, "from the interior of NiGe": -2.36}, "electron_barrier_shift_eV": -0.32}, "sites": [{"relaxed_in": "r2SCAN", "place": "the interior of Ge", "sort": "as an interstitial", "height_over_the_boundary_A": -16.3, "neighbours": "2 Ge at 2.30 to 2.31 Å", "largest_move_of_another_atom_A": 0.8, "counts_as_the_interface": false, "energy_eV": {"r2SCAN": 2.55, "HSE06": 2.53}, "raises_the_upper_ends_levels_against_the_lowers_by_eV": {"r2SCAN": 0.51}}, {"relaxed_in": "r2SCAN", "place": "the interface", "sort": "as an interstitial", "height_over_the_boundary_A": 0.5, "neighbours": "5 Ge at 2.51 to 3.00 Å", "counts_as_the_interface": true, "energy_eV": {"r2SCAN": 0.94}, "electron_barrier_shift_eV": {"r2SCAN": 0.12}}, {"relaxed_in": "r2SCAN", "place": "the first atomic layer of NiGe", "sort": "in place of Ge", "height_over_the_boundary_A": 0.7, "neighbours": "1 Ni at 2.27 Å and 1 Ge at 2.31 Å", "replaces_atom": 87, "moved_off_that_site_A": 0.4, "counts_as_the_interface": true, "energy_eV": {"r2SCAN": -0.48, "HSE06": -0.5}, "electron_barrier_shift_eV": {"r2SCAN": -0.32, "HSE06": -0.38}}, {"relaxed_in": "r2SCAN", "place": "the interface", "sort": "as an interstitial", "height_over_the_boundary_A": 0.8, "neighbours": "1 Ni at 2.27 Å and 1 Ge at 2.57 Å", "largest_move_of_another_atom_A": 1.2, "counts_as_the_interface": true, "energy_eV": {"r2SCAN": 0.0, "HSE06": 0.0}, "electron_barrier_shift_eV": {"r2SCAN": 0.11, "HSE06": 0.15}}, {"relaxed_in": "r2SCAN", "place": "the interface", "sort": "as an interstitial", "height_over_the_boundary_A": 1.0, "neighbours": "1 Ni at 2.25 Å", "largest_move_of_another_atom_A": 1.9, "counts_as_the_interface": true, "energy_eV": {"r2SCAN": 0.26}, "electron_barrier_shift_eV": {"r2SCAN": 0.08}}, {"relaxed_in": "r2SCAN", "place": "the interface", "sort": "as an interstitial", "height_over_the_boundary_A": 1.3, "neighbours": "2 Ni at 2.30 to 2.32 Å and 1 Ge at 2.63 Å", "largest_move_of_another_atom_A": 1.3, "counts_as_the_interface": true, "energy_eV": {"r2SCAN": 0.21}, "electron_barrier_shift_eV": {"r2SCAN": 0.09}}, {"relaxed_in": "r2SCAN", "place": "the interior of NiGe", "sort": "in place of Ge", "height_over_the_boundary_A": 6.9, "neighbours": "3 Ni at 2.26 to 2.34 Å", "replaces_atom": 98, "moved_off_that_site_A": 0.5, "counts_as_the_interface": false, "energy_eV": {"r2SCAN": 1.89}}, {"relaxed_in": "r2SCAN", "place": "the interior of NiGe", "sort": "as an interstitial", "height_over_the_boundary_A": 8.1, "neighbours": "1 Ni at 2.18 Å and 3 Ge at 2.45 to 2.49 Å", "largest_move_of_another_atom_A": 2.1, "counts_as_the_interface": false, "energy_eV": {"r2SCAN": 3.88, "HSE06": 3.8}}, {"relaxed_in": "r2SCAN", "place": "the interior of NiGe", "sort": "in place of Ge", "height_over_the_boundary_A": 8.5, "neighbours": "3 Ni at 2.23 to 2.29 Å", "replaces_atom": 136, "moved_off_that_site_A": 0.5, "counts_as_the_interface": false, "energy_eV": {"r2SCAN": 1.96}}], "change_in_an_electrons_potential_energy": {"about": "In r²SCAN, with the dopant on that lowest site: the median over the other atoms in slices of 4 Å, against the deep atoms of Ge.", "height_over_the_boundary_A": [-30, -26, -21, -18, -15, -10, -6, -2, 2, 6, 10, 14, 17], "eV": [-0.01, 0.0, 0.0, 0.0, 0.01, 0.02, 0.04, 0.08, -0.01, -0.1, -0.11, -0.12, -0.12]}, "structures": {"about": "Cartesian positions in Å, both relaxed in r²SCAN. The doped one has the lowest site at the interface, and began from PET-MAD's relaxed structure. Atoms count from 1.", "cell": [[0.0, 6.9508, 0.0], [-8.0261, 0.0, 0.0], [0.0, 0.0, 62.732]], "boundary_z": 39.51, "held_atoms": [1, 2, 7, 8, 13, 14, 19, 20, 25, 26, 27, 28, 125, 126, 127, 128, 129, 130, 131, 132, 145, 146, 147, 148, 149, 150, 151, 152], "clean": ["Ge -0.006 2.322 8.041", "Ge -6.026 3.480 8.822", "Ge -6.026 3.482 11.270", "Ge -4.020 4.640 12.090", "Ge -4.020 4.641 14.545", "Ge -2.014 5.799 15.365", "Ge -2.013 5.797 8.042", "Ge -0.006 0.005 8.822", "Ge -0.007 0.007 11.270", "Ge -6.026 1.164 12.090", "Ge -6.027 1.165 14.545", "Ge -4.020 2.323 15.365", "Ge -4.019 2.322 8.041", "Ge -2.013 3.480 8.822", "Ge -2.013 3.482 11.270", "Ge -0.007 4.640 12.090", "Ge -0.007 4.641 14.545", "Ge -6.027 5.799 15.365", "Ge -6.026 5.797 8.043", "Ge -4.019 0.005 8.822", "Ge -4.020 0.007 11.270", "Ge -2.013 1.164 12.090", "Ge -2.014 1.165 14.545", "Ge -0.007 2.323 15.365", "H -0.006 2.323 6.500", "H -2.013 5.798 6.501", "H -4.019 2.323 6.500", "H -6.025 5.798 6.502", "Ge -2.014 5.800 17.823", "Ge -0.008 0.007 18.643", "Ge -0.009 0.008 21.101", "Ge -6.028 1.166 21.921", "Ge -6.029 1.167 24.379", "Ge -4.024 2.325 25.202", "Ge -4.026 2.326 27.661", "Ge -2.019 3.484 28.479", "Ge -2.022 3.485 30.938", "Ge -0.024 4.648 31.765", "Ge -0.035 4.649 34.227", "Ge -6.049 5.809 35.017", "Ge -4.021 2.324 17.822", "Ge -2.015 3.482 18.642", "Ge -2.015 3.483 21.100", "Ge -0.008 4.640 21.918", "Ge -0.008 4.641 24.375", "Ge -6.029 5.799 25.196", "Ge -6.030 5.801 27.653", "Ge -4.020 6.952 28.466", "Ge -4.017 6.949 30.920", "Ge -2.023 1.163 31.747", "Ge -2.025 1.165 34.204", "Ge -8.017 2.300 34.956", "Ge -6.027 5.800 17.823", "Ge -4.021 0.007 18.643", "Ge -4.021 0.008 21.102", "Ge -2.015 1.166 21.922", "Ge -2.016 1.168 24.381", "Ge -0.009 2.325 25.202", "Ge -0.009 2.327 27.662", "Ge -6.031 3.489 28.486", "Ge -6.033 3.493 30.948", "Ge -4.021 4.641 31.777", "Ge -4.027 4.644 34.248", "Ge -2.035 5.823 35.089", "Ge -0.008 2.324 17.822", "Ge -6.027 3.482 18.642", "Ge -6.027 3.483 21.099", "Ge -4.021 4.640 21.920", "Ge -4.022 4.642 24.378", "Ge -2.013 5.799 25.195", "Ge -2.012 5.799 27.651", "Ge -0.009 0.008 28.477", "Ge -0.008 0.012 30.936", "Ge -6.013 1.166 31.733", "Ge -6.000 1.164 34.180", "Ge -4.014 2.322 35.071", "Ge -6.078 5.811 37.467", "Ge -4.112 6.954 38.382", "Ge -7.964 0.063 40.927", "Ge -7.977 2.307 37.386", "Ge -6.030 3.505 38.293", "Ge -6.641 3.555 40.667", "Ge -2.027 5.845 37.581", "Ge -8.029 0.047 38.395", "Ge -4.671 0.061 40.806", "Ge -4.017 2.326 37.555", "Ge -1.082 3.547 40.487", "Ni -2.275 0.048 42.205", "Ni -6.304 1.597 42.041", "Ni -5.006 1.842 44.483", "Ni -0.967 0.069 44.593", "Ge -3.334 0.061 44.388", "Ge -0.701 1.762 42.848", "Ge -3.906 1.905 42.314", "Ge -6.565 0.069 43.839", "Ni -6.703 0.063 46.106", "Ni -2.711 1.747 46.065", "Ge -5.125 1.802 46.818", "Ge -0.359 1.810 46.152", "Ni -2.264 3.545 42.375", "Ni -6.302 5.488 42.055", "Ni -5.013 5.233 44.486", "Ni -0.892 3.533 44.528", "Ge -3.278 3.539 44.563", "Ge -0.687 5.313 42.870", "Ge -3.919 5.167 42.320", "Ge -6.562 3.535 43.627", "Ni -6.707 3.538 46.000", "Ni -2.712 5.328 46.067", "Ge -5.127 5.274 46.819", "Ge -0.361 5.267 46.146", "Ge -1.939 3.469 38.216", "Ni -1.386 1.806 48.410", "Ni -5.403 0.063 48.461", "Ge -7.751 0.062 48.330", "Ge -2.991 0.062 47.696", "Ni -3.100 0.062 49.995", "Ni -7.123 1.804 49.917", "Ni -5.828 1.801 52.296", "Ni -1.772 0.061 52.331", "Ge -4.134 0.062 52.246", "Ge -1.509 1.803 50.728", "Ge -4.775 1.804 50.064", "Ge -7.402 0.062 51.544", "Ni -7.453 0.061 53.860", "Ni -3.458 1.799 53.819", "Ni -2.141 1.799 56.191", "Ni -6.135 0.061 56.232", "Ge -0.462 0.061 56.109", "Ge -5.868 1.799 54.613", "Ge -1.105 1.799 53.941", "Ge -3.726 0.061 55.438", "Ni -1.385 5.270 48.410", "Ni -5.388 3.538 48.443", "Ge -7.731 3.538 48.306", "Ge -2.971 3.538 47.657", "Ni -3.096 3.537 49.983", "Ni -7.122 5.270 49.917", "Ni -5.828 5.273 52.295", "Ni -1.773 3.537 52.336", "Ge -4.132 3.537 52.239", "Ge -1.509 5.271 50.727", "Ge -4.775 5.271 50.064", "Ge -7.409 3.537 51.545", "Ni -7.453 3.537 53.860", "Ni -3.458 5.274 53.819", "Ni -2.141 5.274 56.191", "Ni -6.135 3.537 56.232", "Ge -0.462 3.537 56.109", "Ge -5.868 5.274 54.613", "Ge -1.105 5.274 53.941", "Ge -3.726 3.537 55.438"], "doped": ["Ge -0.006 2.322 7.798", "Ge -6.026 3.480 8.579", "Ge -5.984 3.462 11.029", "Ge -3.972 4.617 11.850", "Ge -3.937 4.601 14.308", "Ge -1.925 5.756 15.130", "Ge -2.013 5.797 7.799", "Ge -0.006 0.005 8.579", "Ge 0.036 -0.013 11.029", "Ge -5.978 1.142 11.851", "Ge -5.943 1.126 14.308", "Ge -3.931 2.281 15.130", "Ge -4.019 2.322 7.798", "Ge -2.012 3.480 8.579", "Ge -1.970 3.462 11.029", "Ge 0.041 4.617 11.851", "Ge 0.077 4.601 14.308", "Ge -5.938 5.756 15.130", "Ge -6.026 5.797 7.800", "Ge -4.019 0.005 8.579", "Ge -3.977 -0.013 11.029", "Ge -1.965 1.142 11.851", "Ge -1.930 1.126 14.308", "Ge 0.082 2.281 15.130", "H -0.006 2.323 6.257", "H -2.013 5.798 6.258", "H -4.019 2.323 6.257", "H -6.025 5.798 6.259", "Ge -1.888 5.740 17.589", "Ge 0.124 -0.056 18.411", "Ge 0.160 -0.071 20.870", "Ge -5.854 1.084 21.692", "Ge -5.819 1.069 24.151", "Ge -3.808 2.223 24.973", "Ge -3.773 2.207 27.432", "Ge -1.761 3.361 28.249", "Ge -1.724 3.344 30.706", "Ge 0.283 4.505 31.521", "Ge 0.318 4.490 33.972", "Ge -5.687 5.630 34.765", "Ge -3.895 2.265 17.589", "Ge -1.883 3.420 18.412", "Ge -1.847 3.405 20.871", "Ge 0.165 4.560 21.692", "Ge 0.200 4.545 24.152", "Ge -5.816 5.701 24.976", "Ge -5.783 5.686 27.437", "Ge -3.768 6.836 28.255", "Ge -3.735 6.818 30.715", "Ge -1.739 1.032 31.551", "Ge -1.722 1.024 34.019", "Ge -7.714 2.166 34.775", "Ge -5.901 5.740 17.589", "Ge -3.889 -0.056 18.411", "Ge -3.853 -0.071 20.871", "Ge -1.841 1.084 21.693", "Ge -1.805 1.070 24.153", "Ge 0.208 2.225 24.974", "Ge 0.245 2.210 27.434", "Ge -5.769 3.367 28.260", "Ge -5.730 3.354 30.721", "Ge -3.709 4.501 31.550", "Ge -3.662 4.486 34.019", "Ge -1.648 5.664 34.858", "Ge 0.118 2.265 17.589", "Ge -5.896 3.420 18.411", "Ge -5.860 3.404 20.871", "Ge -3.849 4.560 21.694", "Ge -3.814 4.545 24.154", "Ge -1.801 5.700 24.974", "Ge -1.766 5.684 27.433", "Ge 0.240 -0.107 28.261", "Ge 0.270 -0.119 30.723", "Ge -5.734 1.029 31.529", "Ge -5.705 1.012 33.983", "Ge -3.730 2.175 34.881", "Ge -5.608 5.595 37.200", "Ge -3.616 6.723 38.071", "Ge -6.742 0.168 40.591", "Ge -7.677 2.184 37.217", "Ge -5.767 3.358 38.220", "Ge -6.709 3.487 40.578", "Ge -1.519 5.682 37.340", "Ge -7.467 -0.097 38.133", "Ge -4.295 -0.121 40.470", "Ge -3.755 2.159 37.376", "Ge -1.182 3.293 40.400", "Ni -2.515 0.132 42.194", "Ni -6.521 1.845 42.263", "Ni -5.157 1.833 44.507", "Ni -1.136 0.043 44.536", "Ge -3.492 0.076 44.362", "Ge -0.814 1.875 43.013", "Ge -4.167 1.966 42.238", "Ge -6.742 0.058 43.768", "Ni -6.815 0.099 46.074", "Ni -2.845 1.775 46.039", "Ge -5.241 1.816 46.834", "Ge -0.496 1.814 46.129", "Ni -2.379 3.527 42.344", "Ni -6.494 5.299 42.134", "Ni -5.153 5.285 44.494", "Ni -1.119 3.645 44.628", "Ge -3.461 3.558 44.500", "Ge -0.844 5.298 42.794", "Ge -4.097 5.085 42.250", "Ge -6.769 3.603 43.782", "Ni -6.828 3.561 46.089", "Ni -2.839 5.333 46.035", "Ge -5.237 5.305 46.822", "Ge -0.477 5.330 46.179", "Ge -1.686 3.326 38.008", "Ni -1.492 1.822 48.415", "Ni -5.498 0.078 48.469", "Ge -7.846 0.084 48.326", "Ge -3.091 0.080 47.674", "Ni -3.158 0.074 49.982", "Ni -7.187 1.814 49.922", "Ni -5.864 1.808 52.295", "Ni -1.811 0.070 52.340", "Ge -4.168 0.067 52.248", "Ge -1.567 1.810 50.734", "Ge -4.834 1.818 50.061", "Ge -7.447 0.072 51.547", "Ni -7.453 0.061 53.860", "Ni -3.458 1.799 53.819", "Ni -2.141 1.799 56.191", "Ni -6.135 0.061 56.232", "Ge -0.462 0.061 56.109", "Ge -5.868 1.799 54.613", "Ge -1.105 1.799 53.941", "Ge -3.726 0.061 55.438", "Ni -1.493 5.291 48.419", "Ni -5.487 3.558 48.454", "Ge -7.841 3.551 48.332", "Ge -3.077 3.556 47.643", "Ni -3.152 3.549 49.969", "Ni -7.186 5.289 49.920", "Ni -5.862 5.283 52.297", "Ni -1.813 3.543 52.342", "Ge -4.168 3.543 52.245", "Ge -1.566 5.284 50.738", "Ge -4.835 5.286 50.063", "Ge -7.450 3.548 51.546", "Ni -7.453 3.537 53.860", "Ni -3.458 5.274 53.819", "Ni -2.141 5.274 56.191", "Ni -6.135 3.537 56.232", "Ge -0.462 3.537 56.109", "Ge -5.868 5.274 54.613", "Ge -1.105 5.274 53.941", "Ge -3.726 3.537 55.438", "Cl -1.501 0.746 40.262"]}, "notes_on_the_results": {"warnings": ["At the interface r²SCAN puts Cl 0.48 eV lower in place of Ge, so the main values aren't those of its lowest site.", "In r²SCAN the Fermi level of the doped cell lies at or past a band edge of Ge. Carriers then limit the shift, which depends on the method's gap and the slab's thickness.", "In r²SCAN the segregation energy from Ge changes by −0.35 eV at the lower density, so the main value isn't a lone dopant's.", "Inside NiGe, r²SCAN puts Cl 2.00 eV lower in place of Ge, so the main value from there isn't counted from its lowest site.", "In r²SCAN the segregation energy from NiGe changes by −0.18 eV at the lower density, so the main value isn't a lone dopant's."]}, "run_times": ["r²SCAN relaxation in our DFT code, 55 runs (152 to 153 atoms): 419 to 1,734 s each on 16 vCPUs (AMD EPYC).", "search of the dopant's sites with the learned potential PET-MAD (152 atoms): 836 s on 16 vCPUs (AMD EPYC).", "r²SCAN single point in our DFT code, 12 runs (2 to 153 atoms): 5 to 219 s each on 16 vCPUs (AMD EPYC).", "r²SCAN relaxation in our DFT code, 8 runs (153 to 305 atoms): 586 to 1,862 s each on 32 vCPUs (AMD EPYC).", "r²SCAN single point in our DFT code, 15 runs (152 to 305 atoms): 239 to 461 s each on 32 vCPUs (AMD EPYC).", "HSE06 single point in our DFT code, 10 runs (152 to 153 atoms): 239 to 517 s each on 32 vCPUs (AMD EPYC).", "HSE06 single point in our DFT code (2 atoms): 7 s on 16 vCPUs (AMD EPYC).", "r²SCAN band edges of a bulk crystal in our DFT code, 2 runs (2 atoms): 6 to 7 s each on 16 vCPUs (AMD EPYC).", "HSE06 band edges of a bulk crystal in our DFT code (2 atoms): 9 s on 16 vCPUs (AMD EPYC)."]}